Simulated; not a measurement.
{"step": "Al(Me-amd)(CH3)* → Al(Me-amd)* + CH3*", "abbreviations": {"Me-amd": "N,N'-dimethylacetamidinate, C4H9N2"}, "face": "NiAl(110)", "about": "Part of a network of reactions for the thermal atomic layer deposition of NiAl on itself. The slab was cut from the crystal at rev-vdW-DF2's lattice (a = 2.881 Å), and is 6.2 Å thick, with its lowest 50% of atoms held and Al and Ni outermost. In rev-vdW-DF2 it had the lowest surface energy of 8 endings of 5 low-index faces that aren't polar, each in its smallest cell, at chemical potentials midway between those of the film's equilibria with its two neighbouring solids. In rev-vdW-DF2's tests of this slab with Cl, CO and an adatom, a finer k-mesh than the energies' moved an energy of adsorption by up to 0.02 eV (1.2%), a wider cell (where the site was the same) by 0.01 eV (1.1%), and more held layers by 0.04 eV (2.9%), where the percentages are of those energies' mean size.", "method": "Plane-wave PAW DFT in our DFT code. rev-vdW-DF2 made the structures and vibrations, from starts that learned potentials proposed, and r²SCAN+rVV10, optB88-vdW and RPBE are single points on those structures. optB88-vdW is close kin to rev-vdW-DF2, so their agreement shows little, and RPBE has no dispersion, so it binds large fragments too weakly. A star marks what is adsorbed. Each fragment is alone in its cell on a clean face, where a film that grows is crowded and rough. Energies are electronic, with no zero-point energy unless they say so. The slab is Al32Ni32, with its lowest 32 atoms held, in a cell of 0.94 nm² by 25 Å, with a dipole correction. Its k-mesh is 2×2 shifted for structures and 3×3 for energies, which are extrapolated from a Gaussian smearing of 0.2 eV. Each energy had a search for lower electronic states. rev-vdW-DF2's also tested for a magnet, and the other methods have spin only where it found one. Wavenumbers are with the slab held still, so by the reduced mass the stretch of a bond to one of its atoms is too low, by up to about half where that atom is much the lighter. Reactants and products are each at their lowest found, and apart, from runs that aren't among those timed here. Atoms count as bonded within 1.22 times the sum of their covalent radii plus 0.1 Å, and hollows of different stacking aren't told apart.", "search": "The learned potential PET-MAD began 18 scans and 40 guesses with the bonds half made, and refined the lowest, which it also tried at 24 other places. Another learned potential climbed from 32 copies of the lowest tops. DFT tried 4 of the lowest paths, and a lower one may exist. Moves between sites and conformers are taken to be faster than the step. One calculator jumped between all these structures, which is the likely cause of any warning on its trajectory's energy.", "known_errors": ["Against 15 barriers of small molecules on Ru, Rh, Ir and NiAl, derived from measurements (three are those of functionals that match molecular beams, one of them RPBE), the mean absolute error was 0.41 eV (46% of the mean size) in rev-vdW-DF2, 0.50 (55%) in r²SCAN+rVV10, 0.35 (39%) in optB88-vdW and 0.16 (18%) in RPBE. On average rev-vdW-DF2 put the 7 from the gas 0.56 eV (77%) too low, the 5 splittings on the surface 0.29 eV (31%) too low and the 3 recombinations 0.28 eV (22%) too high. In rev-vdW-DF2, 29 differences between them of over 0.2 eV (0.87 on average) were 58% off, and 86% had the right sign. So rev-vdW-DF2 missed our pass mark (0.2 eV and 25%, with differences under 50% off and 85% right in sign). RPBE met it. Trends between faces are barely tested. No measured case had a halogen, a precursor or a large ligand, or was on Mo or a silicide.", "In all 26 whole reactions that were checked against tabulated enthalpies (of metal halides, carbonyls and RuO₄), all four methods put the way from the gaseous precursor to the film too far uphill, by a mean 1.6 to 1.9 eV a molecule (47% to 57% of the mean size). Their spread doesn't show this error, and how it's shared among the steps is unknown.", "A random 162 steps were searched again on PET-MAD alone, about three times as hard and from another seed. In rev-vdW-DF2 its top was over 0.1 eV lower (about 14% of a typical barrier) in 24, and that much higher in 11. Only 10 of the lower ones were converged saddles that lead to the products, and those were at most 0.5 eV lower.", "As a test of the program alone, VASP made r²SCAN+rVV10 single points on the same structures for 1099 steps of smaller fragments without spin. Its barriers differed from our DFT code's by a mean 0.004 eV (0.6% of their mean size), and by at most 0.03."], "outcome": "The top is a saddle that was converged on DFT's forces, with a negative curvature along its mode. DFT relaxations from its two sides gave the structures before and after it. Those could stop at 0.05 eV/Å, so either may be a shelf and no true minimum.", "top_above_the_reactants_eV": {"rev-vdW-DF2": 0.86, "r²SCAN+rVV10": 0.82, "optB88-vdW": 0.91, "RPBE": 0.68, "range": "0.23 eV, 28% of their mean size (0.09 eV without RPBE)"}, "reaction_energy_eV": {"rev-vdW-DF2": 0.59, "r²SCAN+rVV10": 0.4, "optB88-vdW": 0.74, "RPBE": 0.31, "range": "0.43 eV, 84% of their mean size (0.34 eV without RPBE)", "signs": "agree"}, "rates": {"about": "By transition-state theory, at kT/h over the highest in free energy of the top and the two sides, with no tunnelling, diffusion or count of equivalent paths. Where two fragments meet, a constant is per site, and is to be multiplied by both coverages. The adsorbate's atoms vibrate harmonically on a rigid slab, with imaginary modes and those under 50 cm⁻¹ raised to that, which understates the entropy of what is loosely bound.", "°C": [200, 300, 400], "forward": {"rev-vdW-DF2_zero_point_change_to_the_top_eV": -0.04, "rev-vdW-DF2_prefactor_over_the_top_at_300_°C_per_s": "7.9e+12", "log10_rate_constant_per_s": {"rev-vdW-DF2": [4.1, 5.6, 6.7], "r²SCAN+rVV10": [4.6, 6.0, 7.1], "optB88-vdW": [3.6, 5.2, 6.4], "RPBE": [6.0, 7.3, 8.1], "range": [2.4, 2.1, 1.7], "range_without_RPBE": [1.0, 0.8, 0.7]}}, "backward": {"rev-vdW-DF2_zero_point_change_to_the_top_eV": 0.0, "rev-vdW-DF2_prefactor_over_the_top_at_300_°C_per_s": "3.0e+12", "log10_rate_constant_per_s": {"rev-vdW-DF2": [9.6, 10.1, 10.5], "r²SCAN+rVV10": [8.0, 8.8, 9.4], "optB88-vdW": [10.6, 11.0, 11.2], "RPBE": [8.5, 9.2, 9.7], "range": [2.6, 2.2, 1.8], "range_without_RPBE": [2.6, 2.2, 1.8]}}}, "in_rev-vdW-DF2": {"apart": {"Al(Me-amd)(CH3)*": "Al to 1 Al and 1 Ni; N to 1 Al", "Al(Me-amd)*": "Al to 2 Al and 2 Ni", "CH3*": "C to 1 Al and 2 Ni"}, "along_the_path": {"before": {"eV_against_the_top_on_the_structures_mesh": -0.86, "parting_Al1–C2_Å": 1.97, "bonded": "Al to 1 Al and 1 Ni; N to 1 Al"}, "top": {"eV_against_the_top_on_the_structures_mesh": 0.0, "parting_Al1–C2_Å": 3.12, "bonded": "Al to 2 Al and 2 Ni; C to 1 Al"}, "after": {"eV_against_the_top_on_the_structures_mesh": -0.06, "parting_Al1–C2_Å": 3.45, "bonded": "Al to 2 Al and 2 Ni; C to 1 Al and 1 Ni"}}, "at_the_top": {"bonds_to_the_slab_Å": {"Al1–Ni(s)": [2.4, 2.42], "Al1–Al(s)": [2.76, 2.84], "C2–Al(s)": [2.08]}, "own_bonds_Å": {"Al1–N10": 1.94, "C6–N10": 1.45, "Al1–C11": 2.35, "N10–C11": 1.34, "C11–C12": 1.49, "Al1–N16": 1.94, "C11–N16": 1.34, "N16–C17": 1.45}, "bader_charge_e": 0.23, "bader_charges_e": {"Al1": 1.78, "C2": -0.65, "C6": 0.36, "N10": -1.37, "C11": 0.98, "C12": 0.01, "N16": -1.36, "C17": 0.37}, "work_function_eV": {"clean": 4.89, "with_it": 3.23}, "d_band_centre_of_the_bonded_atoms_when_clean_eV": -1.53, "largest_move_of_a_slab_atom_Å": 0.18, "wavenumbers_cm-1": "28i 21 51 55 80 84 97 107 113 122 135 168 199 210 226 263 280 317 387 497 554 569 580 580 596 796 931 1009 1061 1085 1105 1121 1134 1153 1247 1346 1357 1364 1382 1401 1417 1424 1437 1437 1438 1444 1489 1514 2826 2894 2904 2906 2941 2950 2951 2982 2993 2995 3009 3057", "structure_Å": "Al1 0.00 0.00 1.83; C2 -2.30 2.09 2.07; H3 -3.11 1.49 2.52; H4 -1.43 2.12 2.75; H5 -2.68 3.13 2.03; C6 2.60 -0.46 3.67; H7 2.91 -1.52 3.79; H8 2.83 0.08 4.61; H9 3.22 -0.04 2.87; N10 1.21 -0.33 3.31; C11 0.19 -0.83 4.03; C12 0.36 -1.60 5.30; H13 0.79 -2.59 5.07; H14 1.07 -1.08 5.96; H15 -0.59 -1.74 5.82; N16 -0.97 -0.59 3.41; C17 -2.25 -1.11 3.82; H18 -2.62 -0.63 4.74; H19 -2.23 -2.20 3.98; H20 -2.98 -0.92 3.03; Al(s) 1.62 -1.12 -0.10; Al(s) -1.86 1.36 0.17; Ni(s) -0.90 -1.01 -0.14; Ni(s) 0.69 1.23 -0.13"}}, "run_times": ["a search for a fragment's poses with the learned potential PET-MAD (84 atoms): 763 s on 16 vCPUs (AMD EPYC).", "a search for a step's saddles with the learned potential PET-MAD (84 atoms): 1,434 s on 16 vCPUs (AMD EPYC).", "rev-vdW-DF2 search for a saddle and its ends in our DFT code, with the learned potential PET-MAD choosing the steps, 2 runs (84 atoms): 492 to 890 s each on 16 vCPUs (AMD EPYC, Intel Xeon).", "rev-vdW-DF2 relaxation of a slab in our DFT code (64 atoms): 23 s on 16 vCPUs (AMD EPYC).", "rev-vdW-DF2 single point on a slab in our DFT code, with a search for lower electronic states, 3 runs (64 to 84 atoms): 12 to 283 s each on 16 vCPUs (AMD EPYC).", "r²SCAN+rVV10 single point on a slab in our DFT code, with a search for lower electronic states, 2 runs (64 to 84 atoms): 68 to 132 s each on 16 vCPUs (AMD EPYC).", "optB88-vdW single point on a slab in our DFT code, with a search for lower electronic states, 2 runs (64 to 84 atoms): 25 to 56 s each on 16 vCPUs (AMD EPYC).", "RPBE single point on a slab in our DFT code, with a search for lower electronic states, 2 runs (64 to 84 atoms): 17 to 39 s each on 16 vCPUs (AMD EPYC).", "searches for saddles and their ends with a learned potential, and not DFT (84 atoms): 14 s on one shared H100.", "rev-vdW-DF2 force constants of an adsorbate by finite differences in our DFT code, 4 runs (84 atoms): 383 to 484 s each on 16 vCPUs (AMD EPYC)."]}